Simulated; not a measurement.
{"formula": "RbBBr3", "space_group": "Pnnm", "property": "band gap", "method": {"name": "HSE06, without phonons or spin–orbit coupling, but for the values that name the coupling", "program": "dft"}, "notes": ["Coordinates of k are in the reciprocal axes of the conventional cell."], "structure": {"cell": {"a": 7.623, "b": 10.371, "c": 7.153}, "sites": [["Rb", "4g", 0.0153, 0.248, 0], ["B", "4g", 0.4081, 0.5461, 0], ["Br", "4g", 0.4683, 0.7398, 0], ["Br", "8h", 0.2449, 0.0101, 0.268]], "relaxed_in": "r²SCAN+rVV10", "starting_structure": "a calculated one from the Alexandria database"}, "values": {"band_gap_eV": 5.26, "gap_type": "indirect", "valence_top_at": "zone-boundary point k = (0.5, 0.5, 0.5)", "conduction_bottom_at": "zone-boundary point k = (0.5, 0.5, 0)", "least_direct_gap_eV": 5.42, "least_direct_gap_at": "zone-boundary point k = (0.5, 0.5, 0)", "band_gap_with_spin_orbit_eV": 5.23}, "ground_state": {"method": "r²SCAN+rVV10", "program": "dft", "energy_above_hull_meV_per_atom": 6, "band_gap_eV": 4.47, "magnetic_order": "none"}, "notes_on_the_results": {"notes": ["The gap with spin–orbit coupling is HSE06's, less the 0.03 eV that the coupling takes from the gap in r²SCAN on this structure.", "The remaining notes are on the crystal's structure and ground state.", "The crystal's relaxation began in space group P2_1/c with 20 atoms in the primitive cell, and ended within 0.03 Å of the higher symmetry of space group Pnnm."], "on_the_method": {"known_error": "In our tests on ten ionic halides to which it gave 4 to 6 eV, HSE06 was 1.1 to 2.6 eV narrower than the measured band gap."}}, "run_times": {"this_property": ["HSE06 single point with band energies (20 atoms, 12 k-points, bands at 7 k-points): 14 s on 16 vCPUs (AMD EPYC).", "r²SCAN single point (20 atoms, 24 k-points): 17 s on 4 vCPUs (Intel Xeon).", "r²SCAN single point (20 atoms, 72 k-points): 7 s on 16 vCPUs (AMD EPYC).", "r²SCAN single point with band energies, 2 runs (20 atoms, 24 k-points): 9 s (bands at 55 k-points) and 18 s (bands at 20 k-points) on 16 vCPUs.", "r²SCAN+SOC single point with band energies (20 atoms, 24 k-points, with a search for the band edges over many further k-points): 13 s on 16 vCPUs (AMD EPYC).", "Together these used 17 vCPU-minutes.", "Of these, the runs added for a study of the band edges with spin–orbit coupling (methods run: r²SCAN, r²SCAN+SOC) used 14 vCPU-minutes.", "A calculation may also rest on runs that weren't added for it."]}}